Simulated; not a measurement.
{"material": "amorphous Sn₇₁Al₁₉Ga₁₀ oxide", "family": "amorphous oxide semiconductors", "design": {"base": "Sn", "second": "Al", "second_percent": 19, "third": "Ga", "third_percent": 10, "fourth": null, "fourth_percent": 0}, "nominal_atomic_percent": {"Al": 6.65, "Ga": 3.5, "O": 64.97, "Sn": 24.87}, "method": "One cell of this glass, which learned potentials quenched from the melt and DFT then relaxed. One cell's values scatter about the glass's. Springs kept the hot anions from pairing. So fast a quench leaves more disorder than a real glass has, and the composition may really crystallise or unmix. VASP then calculated the cells in r²SCAN+rVV10 at one k-point, without spin. A cell counts as relaxed if no force is over 0.15 eV/Å. A learned potential proposes how the ions follow a strain or a field, and directions in which it slides are pinned. That can leave one cell's modulus a fifth too high. The moduli are Voigt's averages, an upper bound. Neighbours are counted within 1.32 times the cation's usual distance to its three nearest anions, and their means are over the cations. The mean bond length averages each kind of bond's median. The formation energy is from the elements' crystals and molecules, whose runs had their own cutoff and k-meshes, with no correction. The electrons' responses are plain r²SCAN's. ε∞ is from our DFT code, by perturbation theory on a 3×3×3 mesh, with the cells as VASP had relaxed them. The ions' part of κ is VASP's, with Born charges from a finite field at one k-point. The spectrum is VASP's, of independent electrons on a 3×3×3 mesh, with the empty bands raised by HSE06's shift. Tauc's line is fitted where α is 30,000 to 200,000 per cm, and no gap is given where it ends well below the cells' lowest transitions. The index is at 633 nm, from our DFT code's ε∞, with that spectrum's dispersion.", "check_against_measurements": {"summary": "Against measurements on dense films and bulk glasses of oxides and oxynitrides, this method's mean error, and its root-mean-square error in a change, were: density 1% low and 5% (45 cases); Young's modulus 18% low and 21% (29 cases); index 1% high and 3% (34 cases); dielectric constant κ 3% low and 37% (76 cases); Tauc gap 13% low and 23% (31 cases, and 1 with no value). Over amorphous materials of all sorts, they were 1% high and 2% for 50 bond lengths, and 1% high and 13% for 53 coordination numbers. No formation energy or thermal conductivity was compared. Those cases had ε∞ from VASP's finite field at one k-point, so the index and κ with our DFT code's ε∞ haven't been compared with measurements.", "properties": {"density": {"bar": "met", "least_change_taken_as_resolved": "12%"}, "Young's modulus": {"bar": "missed, with an error in a change of 21% (23% among films), against a bar of 11% and 64% for predicting no change", "least_change_taken_as_resolved": "26%"}, "refractive index": {"bar": "missed, with an error in a change of 4.1% among films, against a bar of 3.5% and 19% for predicting no change", "least_change_taken_as_resolved": "7%"}, "dielectric constant κ": {"bar": "missed, with an error in a change of 37% (45% among films), against a bar of 15% and 90% for predicting no change", "least_change_taken_as_resolved": "57%"}, "mean bond length": {"bar": "missed, with an error in a change of 2.7% among films, against a bar of 2% and 22% for predicting no change", "least_change_taken_as_resolved": "4%"}, "mean coordination number": {"bar": "missed, with an error in a change of 13% (15% among films), against a bar of 10% and 69% for predicting no change", "least_change_taken_as_resolved": "17%"}}}, "atoms_in_the_cell": {"Al": 6, "Ga": 4, "O": 65, "Sn": 25}, "density_g_per_cm3": 6.198, "youngs_modulus_gpa": 160.558, "mean_coordination": 5.771, "mean_bond_length_angstrom": 2.021, "formation_energy_ev_per_atom": -2.005, "static_dielectric_constant": 15.988, "refractive_index": 2.074, "tauc_gap_ev": 2.618, "bulk_modulus_gpa": 137.855, "shear_modulus_gpa": 61.475, "electronic_dielectric_constant": 4.123, "hse06_gap_between_levels_at_gamma_ev": 2.399, "failures": [], "structure_from_the_learned_potential": {"cubic_cell_side_angstrom": 10.621, "positions_angstrom": {"Al": [[6.687, 9.662, 3.397], [7.343, 6.176, 0.899], [0.295, 2.859, 5.737], [4.203, 4.802, 0.936], [6.241, 3.253, 6.813], [1.262, 8.868, 2.19]], "Ga": [[4.322, 6.625, 6.793], [3.258, 1.8, 0.099], [3.734, 2.346, 5.826], [6.945, 1.115, 5.231]], "O": [[4.299, 8.267, 7.649], [3.387, 1.463, 3.783], [3.092, 3.79, 4.648], [9.712, 2.05, 1.827], [5.244, 8.659, 3.889], [10.607, 0.797, 9.486], [6.759, 2.108, 1.559], [3.817, 3.554, 2.165], [1.72, 2.19, 1.145], [2.122, 9.038, 9.264], [7.263, 1.725, 6.943], [7.018, 4.695, 5.961], [4.244, 3.296, 10.242], [4.477, 3.292, 7.322], [1.433, 10.376, 7.235], [6.967, 4.003, 8.251], [7.14, 9.886, 5.214], [2.85, 5.564, 7.357], [2.853, 8.998, 5.479], [10.055, 2.065, 7.081], [9.089, 10.117, 7.706], [8.017, 7.013, 5.459], [6.646, 6.807, 2.523], [6.029, 9.562, 1.659], [5.59, 2.517, 5.206], [3.08, 5.417, 10.307], [7.941, 5.766, 9.74], [7.464, 7.924, 7.826], [0.065, 4.828, 0.583], [0.433, 2.153, 4.1], [4.138, 0.493, 6.225], [3.884, 6.153, 2.278], [8.115, 4.431, 1.13], [2.946, 1.094, 9.021], [1.258, 7.409, 1.084], [8.041, 10.533, 10.329], [6.622, 1.834, 9.507], [8.993, 5.005, 3.494], [1.47, 4.873, 2.948], [8.388, 1.677, 4.092], [4.782, 6.163, 5.076], [0.02, 7.993, 6.823], [9.019, 2.913, 9.648], [9.805, 8.24, 9.77], [1.225, 10.172, 3.567], [1.828, 6.723, 5.305], [5.554, 6.202, 8.15], [5.841, 5.164, 0.434], [1.417, 3.325, 9.155], [8.322, 9.757, 2.678], [5.272, 10.025, 9.234], [4.425, 0.991, 1.191], [1.05, 6.475, 8.93], [9.576, 5.672, 7.857], [7.059, 7.868, 0.124], [3.099, 9.029, 2.42], [5.748, 0.549, 3.704], [4.366, 7.771, 0.005], [0.218, 4.555, 5.696], [9.11, 6.929, 1.247], [10.537, 9.849, 1.463], [0.377, 7.708, 3.363], [9.825, 9.762, 5.035], [6.457, 4.0, 3.295], [1.943, 2.451, 6.439]], "Sn": [[1.169, 1.618, 8.055], [2.453, 7.288, 10.167], [0.767, 5.958, 6.908], [10.49, 5.972, 2.427], [5.213, 2.328, 2.919], [8.511, 1.282, 8.514], [7.572, 5.841, 7.574], [0.213, 9.376, 8.529], [6.984, 5.755, 4.242], [3.296, 4.154, 8.706], [3.793, 10.114, 4.177], [0.947, 8.718, 5.086], [9.939, 0.376, 3.263], [5.838, 8.066, 9.129], [8.778, 9.006, 0.79], [9.889, 6.165, 9.849], [3.505, 10.086, 7.857], [8.45, 8.82, 6.242], [0.028, 2.777, 0.164], [7.055, 3.68, 10.205], [2.034, 2.874, 3.098], [4.835, 7.948, 2.002], [3.053, 5.686, 4.089], [8.253, 3.196, 2.693], [6.141, 0.423, 0.255]]}}, "structure_relaxed_by_dft": {"cubic_cell_side_angstrom": 10.602, "positions_angstrom": {"Al": [[6.687, 9.641, 3.402], [7.333, 6.163, 0.892], [0.275, 2.852, 5.726], [4.193, 4.796, 0.936], [6.224, 3.251, 6.807], [1.266, 8.86, 2.179]], "Ga": [[4.308, 6.597, 6.779], [3.255, 1.788, 0.102], [3.723, 2.342, 5.811], [6.934, 1.112, 5.222]], "O": [[4.252, 8.228, 7.656], [3.38, 1.465, 3.78], [3.089, 3.792, 4.634], [9.697, 2.049, 1.818], [5.241, 8.641, 3.888], [10.6, 0.783, 9.472], [6.737, 2.128, 1.536], [3.811, 3.539, 2.148], [1.713, 2.186, 1.142], [2.118, 9.039, 9.258], [7.249, 1.73, 6.93], [7.001, 4.715, 5.979], [4.254, 3.291, 10.228], [4.468, 3.286, 7.312], [1.427, 10.351, 7.203], [6.938, 3.976, 8.267], [7.128, 9.862, 5.215], [2.83, 5.532, 7.328], [2.86, 8.981, 5.472], [10.024, 2.057, 7.073], [9.048, 10.081, 7.709], [8.068, 7.039, 5.344], [6.631, 6.79, 2.51], [6.037, 9.54, 1.663], [5.581, 2.526, 5.192], [3.075, 5.41, 10.287], [7.94, 5.758, 9.731], [7.416, 7.879, 7.76], [0.069, 4.817, 0.585], [0.43, 2.15, 4.089], [4.144, 0.488, 6.214], [3.875, 6.139, 2.269], [8.107, 4.422, 1.122], [2.953, 1.101, 8.989], [1.254, 7.395, 1.085], [8.034, 10.523, 10.324], [6.582, 1.803, 9.474], [8.982, 4.994, 3.491], [1.465, 4.868, 2.934], [8.376, 1.685, 4.081], [4.785, 6.151, 5.054], [0.008, 7.984, 6.808], [8.983, 2.891, 9.644], [9.778, 8.221, 9.748], [1.241, 10.164, 3.553], [1.824, 6.72, 5.291], [5.518, 6.165, 8.168], [5.831, 5.155, 0.441], [1.41, 3.319, 9.137], [8.322, 9.738, 2.692], [5.272, 10.0, 9.2], [4.413, 0.966, 1.2], [1.057, 6.482, 8.903], [9.561, 5.65, 7.841], [7.045, 7.852, 0.115], [3.099, 8.996, 2.418], [5.753, 0.554, 3.688], [4.361, 7.764, 0.008], [0.209, 4.549, 5.679], [9.089, 6.921, 1.256], [10.526, 9.839, 1.451], [0.374, 7.711, 3.363], [9.826, 9.788, 5.042], [6.449, 4.008, 3.297], [1.926, 2.446, 6.415]], "Sn": [[1.168, 1.609, 8.032], [2.453, 7.284, 10.149], [0.757, 5.952, 6.887], [10.467, 5.974, 2.434], [5.21, 2.341, 2.932], [8.48, 1.274, 8.498], [7.553, 5.802, 7.623], [0.211, 9.366, 8.519], [6.976, 5.762, 4.244], [3.292, 4.144, 8.693], [3.789, 10.098, 4.161], [0.952, 8.725, 5.082], [9.931, 0.388, 3.256], [5.823, 8.04, 9.109], [8.761, 8.99, 0.797], [9.887, 6.157, 9.838], [3.505, 10.067, 7.842], [8.453, 8.794, 6.218], [0.025, 2.775, 0.156], [7.006, 3.631, 10.224], [2.027, 2.873, 3.088], [4.841, 7.926, 1.999], [3.045, 5.684, 4.075], [8.244, 3.201, 2.691], [6.122, 0.408, 0.253]]}}, "run_times": ["r²SCAN response to a field in our DFT code, 4 runs (97 to 100 atoms): 24 to 28 s each on one H100."]}